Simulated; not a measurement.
{"formula": "HgCdTe2", "space_group": "R3m", "property": "Pockels effect", "method": {"name": "r²SCAN perturbation theory for χ⁽²⁾, the Raman tensors and the Born charges, and r²SCAN+rVV10 finite displacements for the vibrations at Γ, in a clamped cell at 0 K and at low optical frequency", "program": "The DFT code, with our own scripts for combining those by Veithen, Gonze and Ghosez's formula", "known_error": "The error of these figures isn't known, since our tests against measurement counted no such run."}, "notes": ["The remaining notes are on the crystal's structure and ground state.", "With spin–orbit coupling a gap in r²SCAN+rVV10 is usually too narrow, so it needn't be nearer the real one than the gap without."], "caution": "Some of these results are doubtful; see the notes after them.", "structure": {"cell": {"a": 4.615, "c": 22.558}, "sites": [["Hg", "3a", 0, 0, 0], ["Cd", "3a", 0, 0, 0.4997], ["Te", "3a", 0, 0, 0.1255], ["Te", "3a", 0, 0, 0.6249]], "relaxed_in": "r²SCAN+rVV10", "starting_structure": "a calculated one from the Materials Project"}, "values": {"largest_r_pm_per_V": null, "largest_n3r_pm_per_V": null, "largest_n3r_over_the_permittivity_along_the_field_pm_per_V": null}, "ground_state": {"method": "r²SCAN+rVV10", "program": "dft", "energy_above_hull_meV_per_atom": 4, "magnetic_order": "none"}, "notes_on_the_results": {"notes": ["This run failed a check, so its figures are only in these notes, as calculated, and aren't given as values. In r²SCAN+rVV10 the gap is only 0.17 eV, which is too small for us to rely on a response of third order. In r²SCAN+rVV10 the least direct gap is only 0.17 eV, which is too small for us to rely on a response of third order. In r²SCAN+rVV10 the least direct gap is only 0.17 eV, which is too small for us to rely on the response to a field.", "The electrons' response keeps r²SCAN's own gap, which is about 0.2 eV on its k-mesh, though a mesh can miss the band edges. The cell is clamped, as above its acoustic resonances, so the part that a piezoelectric strain adds is left out.", "r in pm/V, with its electrons' and its ions' parts in brackets, and x along a and z along c: r₃₃ = −22.4 (−22.6, +0.26), r₂₂ = +15.3 (+15.7, −0.38), r₁₃ = +4.70 (+3.36, +1.34), r₅₁ = +2.97 (+3.63, −0.66), and symmetry gives the rest.", "The largest coefficient for any polarisation of the light and direction of the field is 22.4 pm/V, for light polarised along c and a field along c. The clamped permittivity along that field is 15.7.", "Of that coefficient, taken as positive, the electrons give +22.6 pm/V and the ions −0.26. The ions' largest parts come from the vibrations at 89 cm⁻¹ (−1.30 pm/V, with its kinetic energy 55% on Hg, 24% on Te and 22% on Cd), 124 cm⁻¹ (+0.62 pm/V, with 64% on Te and 27% on Cd) and 144 cm⁻¹ (+0.42 pm/V, with 67% on Te and 31% on Cd).", "The electrons' refractive index n at low frequency is 3.439 for light polarised across c and 3.307 along it. A field E changes the refractive index n by −n³rE/2.", "The product n³r reaches 809 pm/V, for about the same light and field as r.", "The ratio of n³r to the clamped permittivity along the field reaches 51.7 pm/V, for about the same light and field as r.", "Spin–orbit coupling, which this response leaves out, closes the crystal's calculated gap, and if it closes the real one these values don't hold.", "The remaining notes are on the crystal's structure and ground state.", "In r²SCAN+rVV10, a gap as narrow as this crystal's is often half the real one, or less."]}, "run_times": {"this_property": ["r²SCAN DFPT Raman tensors and χ⁽²⁾ with their ground state (4 atoms, 5×5×5 k-mesh, 10×10×10 k-mesh for the density and further k-points of its own for the field's response): 7.3 min on 16 vCPUs (AMD EPYC).", "r²SCAN+rVV10 finite-difference Γ-point phonons with their ground state (4 atoms, 256 k-points): 21 s on 16 vCPUs (AMD EPYC).", "r²SCAN DFPT permittivity and Born charges with their ground state (4 atoms, 256 k-points, 1,372-point k-mesh for the density and further k-points of its own for the field's response): 69 s on 16 vCPUs (AMD EPYC).", "Together these used 2.4 vCPU-hours."]}}